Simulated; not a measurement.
{"formula": "BaErMn2O5", "space_group": "P4/nmm", "property": "plasma frequency and Fermi velocity", "method": {"name": "r²SCAN+U (U = 1.7 eV on Mn)", "program": "Our DFT code and BoltzTraP2 26.3.1", "known_error": "In our tests on 28 metals, its plasma frequencies missed the measured ones by 13% in the median and were mostly too high, most of all in the magnets Fe and FeSn, at 1.7 and 2.6 times the measured."}, "notes": ["BoltzTraP2 interpolated the bands from 234 irreducible k-points. The sums over the Fermi surface are at 300 K, without spin–orbit coupling. The plasma frequency is Drude's, unscreened. All electrons are taken to have one mean free path λ, which isn't calculated. Correlations that make electrons heavier are left out.", "These figures depend on the U, and this method can leave a real Mott insulator metallic.", "These are the figures of the magnetic order that is given, and can change much with that order.", "The remaining notes are on the crystal's structure and ground state.", "Er is calculated as trivalent, with its 4f electrons held in the core, so their moment and levels are left out. Its PAW file is pslibrary's, regenerated with an added f projector that was set by agreement with VASP.", "r²SCAN+U can choose the wrong magnetic order, or give one to a crystal that really has none."], "caution": "Some of these results are doubtful; see the notes after them.", "structure": {"origin_choice": 2, "cell": {"a": 5.542, "c": 7.58}, "sites": [["Ba", "2a", 0.75, 0.25, 0], ["Er", "2b", 0.75, 0.25, 0.5], ["Mn", "2c", 0.25, 0.25, 0.2622], ["Mn", "2c", 0.25, 0.25, 0.7231], ["O", "2c", 0.25, 0.25, 0.995], ["O", "8j", 0.0061, 0.0061, 0.6812]], "relaxed_in": "r²SCAN+U (U = 1.7 eV on Mn)", "starting_structure": "a calculated one from the Materials Project"}, "values": {"plasma_frequency_eV": 1.03, "rms_fermi_velocity_1e5_m_per_s": 2.59, "resistivity_times_mean_free_path_1e-16_ohm_m2": 126, "lowest_plasma_frequency_eV": 0.05, "highest_plasma_frequency_eV": 1.26, "resistivity_times_mean_free_path_along_best_axis_1e-16_ohm_m2": 83.9, "resistivity_times_mean_free_path_along_worst_axis_1e-16_ohm_m2": null}, "ground_state": {"method": "r²SCAN+U", "program": "our DFT code", "energy_above_hull_meV_per_atom": 0, "magnetic_order_without_4f_moments": "antiferromagnetic", "kind_of_order_is_decided_in_this_method": false}, "notes_on_the_results": {"notes": ["The plasma frequency is 1.26 eV in the ab plane and 0.05 along c, with a root mean square of 1.03. On their own k-mesh, these sums have 0.078 states per eV and atom at the Fermi level.", "The resistivity times λ is 83.9 × 10⁻¹⁶ Ω m² in the ab plane and 40000 along c, with a harmonic mean of 126. A product of over 999 isn't given as a value, since it is only rough, and the k-mesh's noise can make it far too low.", "A plasma frequency under 0.2 eV may be mostly the k-mesh's noise.", "In this method it has few carriers, whose number rests on a slight overlap of the bands, so these figures are only rough.", "The remaining notes are on the crystal's structure and ground state.", "The Mn ions lie on a symmetry axis and, by a rough count from the net moment, may have their d level partly filled, and no run started from a Jahn–Teller distortion that alternates from ion to ion. So r²SCAN+U could have missed a gap that needs such a distortion, or an order of the orbitals or charges.", "The crystal comes out as a metal with its U, which suits insulators: a U favours moments, and an order of charges or orbitals that would open a gap can be missed."]}, "run_times": {"this_property": ["Our DFT code, r²SCAN+U single point with band energies, 5 runs (18 atoms, 392 k-points, spin-polarised): from 37 s (bands at 42 k-points) to 78 s (bands at 320 k-points) on 16 vCPUs (AMD EPYC), summing to 4.9 min.", "BoltzTraP2, band interpolation and Boltzmann transport, 3 runs (18 atoms, 4 bands): from 2 s (42 irreducible k-points) to 3 s (234 irreducible k-points) on 4 vCPUs (AMD EPYC), summing to 7 s.", "Together these used 79 vCPU-minutes."]}}